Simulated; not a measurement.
{"formula": "Ti2Fe2Ir2InGa", "space_group": "P-4m2", "property": "plasma frequency and Fermi velocity", "method": {"name": "r²SCAN", "program": "The DFT code and BoltzTraP2 26.3.1", "known_error": "In our tests on 28 metals, its plasma frequencies missed the measured ones by 13% in the median and were mostly too high, most of all in the magnets Fe and FeSn, at 1.7 and 2.6 times the measured."}, "notes": ["BoltzTraP2 interpolated the bands from 792 irreducible k-points. The sums over the Fermi surface are at 300 K, without spin–orbit coupling. The plasma frequency is Drude's, unscreened. All electrons are taken to have one mean free path λ, which isn't calculated. Correlations that make electrons heavier are left out.", "These are the figures of the magnetic order that is given, and can change much with that order.", "The remaining notes are on the crystal's structure and ground state.", "r²SCAN puts the magnetic metals Cr, Fe and Co too low in energy beside many of their compounds, so one that has been made can seem unstable, most of all where that element is among its competing phases.", "r²SCAN can give a metal moments that are too large, or that the real one lacks, and can choose the wrong order."], "values": {"plasma_frequency_eV": 2.82, "rms_fermi_velocity_1e5_m_per_s": 3.64, "resistivity_times_mean_free_path_1e-16_ohm_m2": 24.3, "lowest_plasma_frequency_eV": 2.69, "highest_plasma_frequency_eV": 3.08, "resistivity_times_mean_free_path_along_best_axis_1e-16_ohm_m2": 20.7, "resistivity_times_mean_free_path_along_worst_axis_1e-16_ohm_m2": 26.7}, "structure": {"cell": {"a": 4.373, "c": 6.115}, "sites": [["Ti", "1a", 0, 0, 0], ["Ti", "1c", 0.5, 0.5, 0.5], ["Fe", "2g", 0, 0.5, 0.262], ["Ir", "2g", 0, 0.5, 0.7324], ["In", "1b", 0.5, 0.5, 0], ["Ga", "1d", 0, 0, 0.5]], "relaxed_in": "r²SCAN", "starting_structure": "a calculated one from the Open Quantum Materials Database"}, "ground_state": {"method": "r²SCAN", "program": "dft", "energy_above_hull_meV_per_atom": 97, "magnetic_order": "antiferromagnetic"}, "notes_on_the_results": {"notes": ["The plasma frequency is 2.69 eV in the ab plane and 3.08 along c, with a root mean square of 2.82. On their own k-mesh, these sums have 0.34 states per eV and atom at the Fermi level.", "The resistivity times λ is 26.7 × 10⁻¹⁶ Ω m² in the ab plane and 20.7 along c, with a harmonic mean of 24.3."]}, "run_times": {"this_property": ["r²SCAN single point with band energies, 5 runs (8 atoms, 720 k-points, spin-polarised): from 29 s (bands at 123 k-points) to 56 s (bands at 792 k-points) on 16 vCPUs (AMD EPYC), summing to 3.5 min.", "BoltzTraP2, band interpolation and Boltzmann transport, 3 runs (8 atoms, 8 bands): from 4 s (123 irreducible k-points) to 7 s (792 irreducible k-points) on 4 vCPUs (Intel Xeon), summing to 15 s.", "Together these used 58 vCPU-minutes."]}}